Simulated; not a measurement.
{"formula": "ZnGeAs2", "space_group": "I-42d", "property": "the gap in a hybrid whose share of exact exchange follows the crystal's screening", "method": {"name": "a dielectric-dependent hybrid, starting from the crystal as relaxed in r²SCAN", "program": "dft", "run_in": "DD-r²SCANH with spin–orbit coupling", "in_general": "DD-r²SCANH is r²SCAN with a share 1/ε∞ of exact exchange at every range. Elements beyond Ni bring spin–orbit coupling, except beside some lanthanides. Zero-point motion, narrowing wide gaps by up to 1 eV, is omitted. Allowing for both, over 39 solids (Riemelmoser et al., 2026, Nat. Commun. 17, 8323) its mean error was 0.1 eV for gaps under 4.5 eV and 0.4 above. HSE06 rivals it only below 2 eV. The DFT code gives the permittivity and the levels, and our own scripts find the band edges among them.", "caveats": ["This hybrid has no fitted number, but its authors chose r²SCAN as its base by agreement with measured band gaps, and this crystal may have been among those compared."]}, "notes": ["The DFT code calculated the crystal as relaxed in r²SCAN, with no atom moved, in the dielectric-dependent hybrid DD-r²SCANH, which here is r²SCAN with 7.4% exact exchange at every range."], "structure": {"cell": {"a": 5.672, "c": 11.203}, "sites": [["Zn", "4a", 0, 0, 0], ["Ge", "4b", 0, 0, 0.5], ["As", "8d", 0.2509, 0.25, 0.125]], "relaxed_in": "r²SCAN", "starting_structure": "a measured one from the Crystallography Open Database"}, "values": {"band_gap_by_DD-r²SCANH_in_eV": 0.87, "excess_of_the_least_direct_gap_over_the_band_gap_by_DD-r²SCANH_in_eV": 0, "electronic_permittivity_by_r²SCAN": 13.56}, "notes_on_the_results": {"notes": ["That share is the inverse of the electronic permittivity, which by perturbation theory in r²SCAN is 13.6, the mean of the principal values 13.4, 13.4 and 13.9.", "Band gap in DD-r²SCANH, with spin–orbit coupling: 0.87 eV, direct, at Γ. Without the coupling the band gap is 0.95 eV."]}, "run_times": {"this_calculation": ["r²SCAN DFPT permittivity and Born charges with their ground state (8 atoms, 200 k-points, 4,320-point non-uniform k-mesh for the field's response in a reduced basis): 23 min on 32 vCPUs (Intel Xeon).", "r²SCAN-based global hybrid single point (8 atoms, 75 k-points): 17 s on 16 vCPUs (AMD EPYC).", "r²SCAN-based global hybrid single point with band energies (8 atoms, 75 k-points, bands at 2 k-points): 77 s on 16 vCPUs (AMD EPYC).", "r²SCAN+SOC single point with band energies (8 atoms, 75 k-points, with a search for the band edges over many further k-points): 2.5 min on 16 vCPUs (Intel Xeon).", "r²SCAN-based global hybrid+SOC single point (8 atoms, 75 k-points): 2.0 min on 16 vCPUs (AMD EPYC).", "Together these used 14 vCPU-hours."]}}